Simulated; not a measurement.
{"film": "amorphous Ga₂O₃", "defect": "an oxygen vacancy", "method": "Plane-wave PAW DFT in VASP 6.6.1, with the potentials In_d, Ga_d_GW, Zn, O and H, at 450 eV, in a periodic amorphous cell of about 72 metal atoms, made self-consistent at the one k-point (¼, ¼, ¼). Each run begins with a rough one in PBEsol, which in a charged cell gives a BRMIX warning, as it starts from neutral atoms. Every run is a single point at a structure that r²SCAN relaxed in our DFT code, in a cell that a learned potential had quenched. A defect's structure is a minimum from a search about one site. It needn't be the lowest there, nor its charge the stable one. The cell has one defect for about 100 O, and a uniform background cancels any charge. Its O are matched to the perfect film's by the least movement, which also names any vacant site, and a distance from the defect is from the nearest of that site and its H. r²SCAN and LAK are meta-GGAs, and HSE06 is a screened hybrid. A hyperfine coupling, as ESR or ENDOR sees it, is between the cell's one unpaired electron and a nucleus, with the atoms at rest, scalar relativity and no spin–orbit coupling. It has an isotropic (Fermi contact) part and a dipolar one, and its principal values include both. The core's polarisation is included for O, and left out for the metals. The nuclear g-factors are 5.586 for ¹H, −0.758 for ¹⁷O, 1.231 for ¹¹⁵In, 1.344 for ⁶⁹Ga and 0.350 for ⁶⁷Zn, from PySCF's table. An atom's spin is that within its own sphere, so the atoms' spins add up to less than one, and H's small sphere holds only about 37% of a neutral H atom's. The spread is the share of the atoms over which the spin lies, by the participation ratio of their spins' sizes. The pattern's standard deviation is that in field of all the ESR lines together, resolved splittings included, from the couplings of all the cell's In, Ga and H, taken as those isotopes, over all directions, at a g of 2 and in a much greater field. It isn't one line's width, and where one nucleus gives most of it, ESR may see separate lines. In, Ga and Zn count as bonded to O within 2.65, 2.35 and 2.5 Å, and to H within 2.45, 2.2 and 2.25, and H to O within 1.3. Sites with no such form, which can be most of them, give no value. Two sites that lead to one form count once, and a quantity is over those that have it in all its methods.", "film's_making": "The film is modelled by 8 cubic, periodic and stoichiometric cells of 180 atoms, with no surface and no hydrogen of their own. A learned potential cooled each from a melt, at 10 K/ps from 1,900 to 700 K, at no pressure. r²SCAN relaxed the cells to zero pressure, though a cube keeps a shear stress of about 1 GPa, and aged them: it put a vacancy (neutral, and +2) or a proton at each O, or a hydride beside each metal atom, relaxed, undid that and relaxed again, and kept any form that was over 0.04 eV lower with no O–O or metal–metal bond. A wider search can still find lower ones. A sputtered or ALD film isn't made so, and its structure may differ.", "known_errors": "Such a form is almost never the stable one, and many sites have none. Of about 2,100, 99% lay over the mean of the two neighbouring charges in HSE06, and a neutral H atom by 1.7 to 3.2 eV. In eight small radicals in r²SCAN, each element's largest principal values were on average within 3% of those of PySCF with all electrons. In another, whose spin lies in a p orbital of O, r²SCAN's isotropic part there was 50% too large, and HSE06's 4%. At a Zn with spin in its d shell, the core's term that is left out can exceed the isotropic coupling. In six defects' cells in r²SCAN, four k-points moved the largest isotropic coupling by at most 3%, though in three the gap closed, so a larger cell, which wasn't tried, might not hold the electron so. LAK's and HSE06's values are at r²SCAN's structure, and would differ at their own. No second code has repeated a film.", "lab_check": "Against the largest principal values at ten nuclei, of interstitial Zn in ZnSe, H in CaF₂, muonium in MgO and the radicals ZnH, GaO and InO, HSE06's median miss was 5%, with eight within 30%, which passes our bars of 15% and three quarters. r²SCAN's was 5%, and LAK's 6%. But the only Ga and In among them, in GaO and InO, were 46 and 68% too small in HSE06, 30 and 44% in r²SCAN, and 10 and 12% in LAK. We found no measured coupling of a vacancy, or in a film.", "summary_of": "Hyperfine couplings", "density_g/cm³": 5.26, "cells": 8, "the standard deviation of the whole ESR pattern at charge +1, in mT": {"values": 36, "how_many_of_those_are_of_a_form_that": {"lies over another that a wider search found at its site": 7, "is shallow in r²SCAN, and may ionise in a larger cell": 1, "relaxes to another structure in HSE06": 2}, "mean": {"r²SCAN": 108.9, "LAK": 111.6, "HSE06": 110.8}, "standard_deviation": {"r²SCAN": 38.5, "LAK": 41.1, "HSE06": 40.2}, "least": {"r²SCAN": 51.0, "LAK": 49.2, "HSE06": 50.9}, "most": {"r²SCAN": 208.1, "LAK": 218.8, "HSE06": 216.7}}, "⁶⁹Ga's isotropic coupling at the metal with the most spin at charge +1, in MHz": {"values": 36, "how_many_of_those_are_of_a_form_that": {"lies over another that a wider search found at its site": 7, "is shallow in r²SCAN, and may ionise in a larger cell": 1, "relaxes to another structure in HSE06": 2}, "mean": {"r²SCAN": 2653, "LAK": 2725, "HSE06": 2703}, "standard_deviation": {"r²SCAN": 1040, "LAK": 1101, "HSE06": 1079}, "least": {"r²SCAN": 987, "LAK": 949, "HSE06": 991}, "most": {"r²SCAN": 5207, "LAK": 5475, "HSE06": 5423}, "mean_by_the_atom's_neighbours,_or_for_a_hydroxyl's_H_by_its_O's": {"3 O (26 values)": {"r²SCAN": 2955, "LAK": 3052, "HSE06": 3010}, "4 O (9 values)": {"r²SCAN": 1890, "LAK": 1898, "HSE06": 1918}}}}